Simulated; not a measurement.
{"formula": "Y2Pd6Si", "space_group": "Fm-3m", "property": "optical response and colour of a metal", "method": {"name": "r²SCAN", "program": "dft", "known_error": "In our tests on 21 metals, its reflectance near 633 nm missed the measured one by 4 percentage points in the median, but by 19 to 28 in copper, TiN and AuAl₂, and in an earlier test by 38 in VN."}, "notes": ["The spectrum is that of independent particles, without local fields or spin–orbit coupling. The free electrons' damping isn't calculated, but taken as 0.1 eV. The transitions between bands are smeared by 0.1 eV, and their lifetimes, which would smooth peaks and dips, are left out.", "A reflectance is a flat surface's at normal incidence, and the colour is that of its mirror reflection in daylight. They and ε are means over polarisations. The film is free-standing and has that mean ε, and the sunlight is AM1.5G. The sphere is far smaller than the wavelength, and a value for a range is a mean over photon energy. The dip is the lowest clear local minimum from 390 to 750 nm, and its place is only rough.", "The lowest plasmon is taken as the first energy at which ε₁ rises through zero with an ε₂ under 2, or under 5 if that zero is sharp. The strongest peak of energy loss can lie far higher. Over 8 eV ε₁ often grazes zero, so the plasmon can be many eV wide, and another zero could have counted. Its energy hasn't been tested against measurement."], "values": {"unscreened_plasma_energy_of_free_electrons_eV": 2.74, "lowest_plasmon_eV": 10.77, "interband_onset_eV": null, "reflectance_percent": {"450 nm": 52, "550 nm": 50, "633 nm": 48, "650 nm": 47}, "permittivity_at_633_nm": {"ε1": 3.6, "ε2": 18}, "dip_in_reflectance": {"wavelength_nm": 690, "reflectance_percent": 44}, "interband_ε2": {"0.5 eV": 148, "0.75 eV": 67, "1 eV": 28, "1.25 eV": 14, "1.5 eV": 16, "2 eV": 17, "3 eV": 10, "5 eV": 6.7}, "colour_CIELAB": {"L*": 76, "a*": -1, "b*": -1, "C*": 2}, "sunlight_absorbed_by_an_opaque_piece_percent": 43, "daylight_through_a_10_nm_film_percent": 26, "absorption_of_a_small_sphere_in_water_um2_per_um3": {"400 to 700 nm": 17, "700 to 1350 nm": 7.8}, "mean_interband_ε2_from_800_to_2500_nm": 46}, "structure": {"cell": {"a": 8.59}, "sites": [["Y", "8c", 0.25, 0.25, 0.25], ["Pd", "24e", 0.2698, 0, 0], ["Si", "4a", 0, 0, 0]], "relaxed_in": "r²SCAN", "starting_structure": "a calculated one from the Alexandria database"}, "ground_state": {"method": "r²SCAN", "program": "dft", "energy_above_hull_meV_per_atom": 51, "magnetic_order": "none"}, "notes_on_the_results": {"notes": ["The mean ε₁ first rises through zero at 0.21 eV, but with an ε₂ of 132 that is too damped to count as a plasmon. The lowest zero that is sharp, or has little loss, is the plasmon at 10.77 eV.", "Up to 8 eV, the mean ε₂ of the transitions between bands has local peaks of 151 at 0.5 eV and 17 at 2.2 eV. It is already over 1 at 0.3 eV, the lowest energy that is looked at, so no onset is given. A clear window, in which it stays under 1 just above the plasmon, is looked for only where the plasmon lies under 5 eV.", "Between 0.5 and 5 eV, a small sphere of it in water absorbs with its most prominent peak at 1.71 eV, where its cross-section for each volume is 12 μm² per μm³ and ε is 0.93 + 14i. By 5 eV that cross-section has risen further, to 78. The sphere's plasmon needs ε₁ near −3.5 and a small ε₂.", "The remaining notes are on the crystal's structure and ground state.", "Another structure of this formula, one built by analogy with a form of Ca₂Pd₆Si, in space group R-3m, lies 29 meV per atom below the crystal."]}, "run_times": {"this_property": ["r²SCAN single point with independent-particle optics (9 atoms, 7×7×7 k-mesh, 87 empty bands, k·p interpolation between the k-points): 6.8 min on 4 vCPUs (AMD EPYC)."]}}